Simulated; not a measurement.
{"film": "amorphous In–Ga–Zn oxide (In:Ga:Zn = 3:1:1)", "defect": "an oxygen vacancy", "method": "Plane-wave PAW DFT in VASP 6.6.1, with the potentials In_d, Ga_d_GW, Zn, O and H, at 450 eV, in a periodic amorphous cell of about 72 metal atoms, made self-consistent at the one k-point (¼, ¼, ¼). Each run begins with a rough one in PBEsol, which in a charged cell gives a BRMIX warning, as it starts from neutral atoms. Every run is a single point at a structure that r²SCAN relaxed in our DFT code, in a cell that a learned potential had quenched. A defect's structure is a minimum from a search about one site. It needn't be the lowest there, nor its charge the stable one. The cell has one defect for about 100 O, and a uniform background cancels any charge. Its O are matched to the perfect film's by the least movement, which also names any vacant site, and a distance from the defect is from the nearest of that site and its H. r²SCAN and LAK are meta-GGAs, and HSE06 is a screened hybrid. A quadrupole coupling, as NMR sees it, is C_Q = eQV_zz/h, where V_zz is the largest principal value in size of the electric field gradient at the nucleus, with the atoms at rest and no spin. η is that tensor's asymmetry, from 0 to 1, and near 1 the sign of C_Q means little. Q is 2.85783 for ²H, −25.58 for ¹⁷O, 772 for ¹¹⁵In, 107 for ⁷¹Ga and 122 for ⁶⁷Zn, in mb (Pyykkö, Mol. Phys. 116, 1328, 2018), the last good to 8%. The cores are frozen, so their polarisation is left out. The atoms described are any H, any hydroxyl's O, the nearest metal to any H on metal and, where electrons are trapped, the nearby metal or pair of metals whose spheres gain most s electrons in r²SCAN. Beside an H, those must also match the metals that hold the electrons in our DFT code. If that leaves no O or no metal, the most changed one is added, which is that within 4 Å whose 1s level the defect moves most, up or down. In, Ga and Zn count as bonded to O within 2.65, 2.35 and 2.5 Å, and to H within 2.45, 2.2 and 2.25, and H to O within 1.3.", "film's_making": "The film is modelled by 8 cubic, periodic and stoichiometric cells of 168 atoms, with no surface and no hydrogen of their own. A learned potential cooled each from a melt, at 10 K/ps from 1,900 to 700 K, at no pressure. r²SCAN relaxed the cells to zero pressure, though a cube keeps a shear stress of about 1 GPa, and aged them: it put a vacancy (neutral, and +2) or a proton at each O, or a hydride beside each metal atom, relaxed, undid that and relaxed again, and kept any form that was over 0.04 eV lower with no O–O or metal–metal bond. A wider search can still find lower ones. A sputtered or ALD film isn't made so, and its structure may differ.", "known_errors": "Against PySCF's r²SCAN with all electrons in 11 small molecules, the gradients at In, Ga and Zn were on average 10 to 12% too small with the usual potentials, and 2 to 4% with semicore ones, which free the next s and p shells. With either they were about 4% too small at O, and 3% too large at H. In four cells of amorphous InGaZnO₄, semicore potentials raised In's by 10%, Ga's by 9% and Zn's by 4%. No value here is corrected for that. In five defects' cells with the usual potentials, a cutoff of 600 eV or four k-points moved an element's in r²SCAN by under 1% on average. No larger cell was tried, and no second code has repeated a film.", "lab_check": "Against seven measured couplings of Zn, Ga and O in crystalline oxides and hydroxides, r²SCAN's median miss was 20%, which misses our bar of 15%, LAK's 20% and HSE06's 18%. r²SCAN's were 20 to 26% too small at three Ga, 43% at the one Zn, and up to 17% too large at three O. With semicore potentials, which we tried afterwards, its median miss was 18%. We found none at In or H, or in a film.", "series": "Quadrupole couplings: oxygen vacancies in amorphous In–Ga–Zn oxide (In:Ga:Zn = 3:1:1)", "cell": {"name": "cell 5, site 126", "atoms_with_no_defect": "In42 Ga14 Zn14 O98", "side_Å": 13.07, "film's_density_g/cm³": 6.27}, "charge": "+2", "metals_about_the_vacant_site_in_the_perfect_film": "In2Ga", "atoms_within_4_Å_of_the_defect_or_described_below,_by_their_numbers_in_this_cell,_xyz_in_Å": "the vacant site: 0.00 0.00 0.00; O 162: -1.11 1.03 0.49; Ga 51: 0.50 0.80 1.36; O 126: 1.91 0.57 0.10; In 22: -1.28 0.22 -1.66; In 36: 1.63 -1.13 -1.10; O 73: -0.24 -1.68 -1.66; O 76: 0.46 -0.69 2.40; O 130: 0.82 0.76 -2.44; O 124: -2.69 -1.05 -0.65; In 0: 1.84 2.26 -1.33; Ga 48: -1.54 2.91 -0.06; In 28: -1.52 -2.96 -0.56; Zn 60: -1.04 -1.84 2.64; O 139: 0.22 3.34 -0.48; O 135: 1.64 1.76 2.44; In 14: -3.41 0.01 1.07; O 164: -2.56 2.19 -1.39; O 132: 2.28 -2.94 -0.26; O 70: -1.29 -3.28 1.44", "about_this_form": ["A wider search in r²SCAN has since found a lower form at this site and charge."], "nuclei": [{"nucleus": "¹⁷O of atom 126", "is": "the most changed O within 4 Å", "neighbours_(and_how_many_O_each_metal_has)": "Ga at 1.90 Å (4 O), In at 2.09 Å (5 O), In at 2.22 Å (6 O), In at 2.43 Å (6 O)", "from_the_defect_Å": 2.0, "in_the_perfect_film": "In at 2.09 Å (6 O), In at 2.12 Å (6 O), In at 2.15 Å (6 O)", "moved_from_there_Å": 0.88, "in_the_perfect_film_in_r²SCAN": {"C_Q_MHz": 4.72, "η": 0.63}, "C_Q_MHz": {"r²SCAN": 2.82, "LAK": 2.68, "HSE06": 2.91}, "η": {"r²SCAN": 0.48, "LAK": 0.43, "HSE06": 0.54}}, {"nucleus": "¹¹⁵In of atom 36", "is": "the most changed metal within 4 Å", "neighbours": "O at 2.04, 2.05, 2.09, 2.10 and 2.45 Å; nearest metal Ga at 2.92 Å", "from_the_defect_Å": 2.27, "in_the_perfect_film": "O at 2.09, 2.12, 2.12, 2.12, 2.18 and 2.49 Å; nearest metal Ga at 2.93 Å", "moved_from_there_Å": 0.2, "in_the_perfect_film_in_r²SCAN": {"C_Q_MHz": 244, "η": 0.61}, "C_Q_MHz": {"r²SCAN": 192, "LAK": 190, "HSE06": 201}, "η": {"r²SCAN": 0.44, "LAK": 0.44, "HSE06": 0.45}}], "other_atoms_within_4_Å": {"columns": "the atom (and its neighbours), its distance from the defect in Å, C_Q in MHz in the perfect film in r²SCAN, the same here in r²SCAN, LAK and HSE06, and η here in r²SCAN", "rows": ["O 162 (In2Ga2) 1.59 2.31 -2.77 -2.62 -2.87 0.73", "Ga 51 (4 O) 1.65 -16.7 19.1 19.2 20.0 0.58", "In 22 (6 O) 2.11 -265 -189 -187 -199 0.64", "O 73 (In3Zn) 2.38 -2.13 -1.50 -1.33 -1.69 0.58", "O 76 (InGaZn) 2.53 5.11 4.94 4.43 5.23 0.17", "O 130 (In3Ga) 2.68 3.59 -3.36 -3.27 -3.43 0.90", "O 124 (In3Zn) 2.95 1.55 1.10 1.09 1.14 0.77", "In 0 (6 O) 3.21 203 -99 -98 -104 0.76", "Ga 48 (4 O) 3.29 26.3 -24.9 -25.1 -26.0 0.85", "In 28 (5 O) 3.37 -216 -183 -181 -191 0.52", "Zn 60 (4 O) 3.38 22.5 22.3 22.4 22.5 0.56", "O 139 (In2Ga2) 3.38 -3.00 -2.48 -2.30 -2.66 0.69", "O 135 (In3Ga) 3.43 3.31 -2.84 -2.66 -2.96 0.63", "In 14 (6 O) 3.57 -122 213 212 225 0.91", "O 164 (In2Ga2, was In2Ga) 3.65 5.23 4.34 4.17 4.50 0.39", "O 132 (In2Ga) 3.73 5.59 5.78 5.35 6.03 0.61", "O 70 (In2Zn) 3.80 -5.18 5.01 4.53 5.33 0.88"]}, "run_times": ["r²SCAN ground state, with core levels and field gradients, in VASP, 2 runs (167 to 168 atoms): 725 to 1,169 s each on 16 vCPUs (AMD EPYC).", "LAK ground state, with core levels and field gradients, in VASP (167 atoms): 873 s on 16 vCPUs (AMD EPYC).", "HSE06 ground state, with core levels and field gradients, in VASP (167 atoms): 3,066 s on 16 vCPUs (AMD EPYC)."]}